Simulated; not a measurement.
{"material": "P4/nmm TaMoN(001) on I4/mcm Zr₂Ni(101)", "family": "joints between two conductors", "design": {"substrate": "Zr2Ni", "film": "TaMoN", "fit": 1}, "method": "One abrupt interface between two stoichiometric slabs in vacuum, at 0 K, with the film strained to the substrate. Indices are on the axes of each space group's standard setting. Each crystal was relaxed beforehand in r²SCAN+rVV10 in VASP. The learned potential PET-MAD ranked its faces and endings, and with D3 chose the arrangement, and but for magnetic metals and some other magnets set the film's thinning and inner displacements and each slab's far face, which DFT holds as they are. r²SCAN+rVV10 in our DFT code (PAW, 480 eV, dipole correction) relaxed up to 6 Å on each side of the interface, and the same atoms of each slab alone, for up to three pairs of endings. The values are those of the pair with the highest work of separation less the cost of its two cuts, which is the potential's less what the bare slabs gain in DFT.", "check_against_measurements": {"summary": "The works were compared with published values for 30 pairs. The 6 pairs of solid elements, whose values rest on estimated surface energies, were 0.27 J/m² off (root mean square), but the 24 of a metal on a carbide, nitride or boride, mostly measured as liquid drops and then raised by 28% (the median by which the solid metals' calculated surface energies exceed their liquids' measured surface tensions), were 1.3 J/m² too high on average, and their differences hardly beat predicting none (1.15 against 1.26 J/m²). The work functions of 41 faces, nearly all of elements, were 0.31 eV off, and 0.11 eV too low on average. Works between other compounds, and the distance, are unchecked. About a fifth of the library was added after this comparison: most of its magnets, ordered alloys and semimetals, every crystal of over 24 atoms, and those with Pr, Nd or a noble gas.", "properties": {"work of separation": {"bar": "missed, with an error in a change of 1.18 J/m², against a bar of 0.45 and 1.44 for predicting no change", "least_change_taken_as_resolved": "1.45 J/m²"}, "contact potential": {"bar": "missed, with an error in a change of 0.41 eV, against a bar of 0.30 and 0.82 for predicting no change", "least_change_taken_as_resolved": "0.45 eV"}}}, "warnings": ["Nothing tests how far the two crystals would react in time, or whether this interface could be grown. Other faces, endings or oxygen contents can give very different values."], "substrate": {"formula": "Zr2Ni", "space_group": "I4/mcm", "lattice_lengths_A": [6.451, 6.451, 5.235], "face": "(101)", "cells_in_the_ending": 1, "outer_planes_before_relaxing": "Zr, Ni at 0.3 Å, Zr at 0.7 Å, Zr at 2.0 Å", "on_the_relaxed_bare_face": "each element's outermost atom lies at a depth of 0.0 Å for Zr and 0.4 Å for Ni", "bare_work_function_eV": 3.6}, "film": {"formula": "TaMoN", "space_group": "P4/nmm", "lattice_lengths_A": [3.072, 3.072, 7.81], "face": "(001)", "cells_in_the_ending": 1, "outer_planes_before_relaxing": "N, Ta at 0.3 Å, Mo at 2.2 Å", "on_the_relaxed_bare_face": "each element's outermost atom lies at a depth of 0.0 Å for N, 0.4 Å for Ta and 2.2 Å for Mo", "note": "The lattice lengths are the unstrained crystal's, and the bare levels the strained film's.", "bare_work_function_eV": 2.94}, "fit": "8 cells of TaMoN(001) on 3 of Zr₂Ni(101), with [010] along [010], in 80.4 Å² and 150 atoms; the film is strained by +5.0% and +1.4% in the plane and −1.8% along its normal", "values": {"work_of_separation_J_per_m2": 3.17, "shortest_distance_across_A": 2.11, "contact_potential_eV": -0.66}, "standard_errors": {}, "definitions": {"work_of_separation_J_per_m2": "The energy to part the interface into two relaxed slabs, with the film still strained.", "shortest_distance_across_A": "The shortest distance between an atom of the substrate and one of the film.", "contact_potential_eV": "The film's work function less the substrate's, on the bare faces that join."}, "search": ["the learned potential PET-MAD, with D3's dispersion, relaxed 32 placings, and has a work of separation of 3.31 J/m² for this one", "Zr₂Ni ends, before relaxing and in one cell of its face, in Zr, Ni at 0.3 Å, Zr at 0.7 Å, Zr at 2.0 Å", "TaMoN ends, before relaxing and in one cell of its face, in N, Ta at 0.3 Å, Mo at 2.2 Å"], "other_endings": [], "bonding": "shortest distance across 2.11 Å (N–Zr, the film's atom first); contacts within 1.17 times their covalent radii and 0.7 Å of both atoms' shortest: N–Zr 10.0 per nm² at 2.11–2.75 Å, N–Ni 1.2 per nm² at 2.23 Å, Ta–Ni 3.7 per nm² at 2.71–2.85 Å, Ta–Zr 5.0 per nm² at 2.88–3.09 Å", "structure": {"cell_A": [[-3.956, 5.095, 0.0], [-7.865, -10.19, 0.0], [0.0, 0.0, 40.32]], "symbols": "Zr Ni Zr Zr Ni Zr Zr Ni Zr Zr Ni Zr Zr Ni Zr Zr Ni Zr Zr Ni Zr Zr Ni Zr Zr Ni Zr Zr Ni Zr Zr Ni Zr Zr Ni Zr Zr Ni Zr Zr Ni Zr Zr Ni Zr Zr Ni Zr Zr Ni Zr Zr Ni Zr N Ta Mo Mo Ta N N Ta Mo Mo Ta N N Ta Mo Mo Ta N N Ta Mo Mo Ta N N Ta Mo Mo Ta N N Ta Mo Mo Ta N N Ta Mo Mo Ta N N Ta Mo Mo Ta N N Ta Mo Mo Ta N N Ta Mo Mo Ta N N Ta Mo Mo Ta N N Ta Mo Mo Ta N N Ta Mo Mo Ta N N Ta Mo Mo Ta N N Ta Mo Mo Ta N N Ta Mo Mo Ta N", "substrate_atoms": 54, "positions_from_the_learned_potential_A": [[-1.91, -0.23, 7.2], [-5.9, -4.69, 7.52], [-4.63, -2.26, 7.81], [-6.03, 2.16, 9.1], [-0.78, -0.6, 9.43], [-4.67, -4.95, 9.77], [-4.64, -2.28, 11.12], [-2.02, -1.57, 11.5], [-5.94, 0.8, 11.84], [-4.62, -4.91, 13.16], [-3.29, -2.54, 13.58], [-4.68, 3.17, 13.9], [-5.89, 0.8, 15.38], [-4.6, -3.49, 15.54], [-3.29, -1.19, 16.0], [-4.63, 3.13, 17.6], [-6.04, -4.53, 17.29], [-3.49, -3.99, 17.85], [-8.47, -5.33, 7.2], [-4.59, 0.41, 7.52], [-3.32, 2.84, 7.81], [-8.64, -8.03, 9.1], [-7.34, -5.69, 9.43], [-3.37, 0.15, 9.77], [-3.34, 2.82, 11.12], [-8.59, -6.66, 11.5], [-0.68, 0.8, 11.84], [-3.35, 0.14, 13.19], [-2.04, 2.52, 13.54], [-7.24, -6.94, 13.86], [-0.67, 0.77, 15.09], [-3.32, 1.55, 15.66], [-9.85, -6.32, 15.85], [-7.11, -6.84, 17.57], [-4.4, 0.35, 17.9], [-1.81, 1.38, 17.8], [-7.17, -0.23, 7.2], [-11.15, -4.69, 7.52], [-5.93, -7.35, 7.81], [-7.34, -2.94, 9.1], [-6.04, -0.6, 9.43], [-9.93, -4.95, 9.77], [-5.95, -7.37, 11.12], [-7.28, -1.57, 11.5], [-7.25, -4.29, 11.84], [-9.92, -4.95, 13.11], [-8.57, -2.53, 13.48], [-5.91, -1.81, 13.89], [-7.25, -4.25, 15.08], [-9.88, -3.51, 15.43], [-8.51, -1.2, 15.85], [-6.11, -1.96, 17.6], [-11.21, -4.52, 17.32], [-8.74, -3.96, 17.7], [-6.17, 0.07, 33.12], [-6.41, -2.16, 32.75], [-6.17, 0.07, 30.97], [-6.41, -2.16, 29.52], [-6.17, 0.08, 27.7], [-6.41, -2.15, 27.37], [-6.17, 0.08, 25.49], [-6.41, -2.15, 25.16], [-6.19, 0.07, 23.36], [-6.43, -2.18, 21.89], [-6.07, 0.07, 20.15], [-6.36, -2.1, 19.77], [-4.19, -2.48, 33.12], [-4.43, -4.7, 32.75], [-4.19, -2.48, 30.97], [-4.44, -4.71, 29.52], [-4.19, -2.47, 27.7], [-4.43, -4.7, 27.37], [-4.19, -2.47, 25.49], [-4.43, -4.7, 25.16], [-4.2, -2.49, 23.36], [-4.44, -4.71, 21.91], [-4.18, -2.38, 20.13], [-4.32, -4.64, 19.84], [-8.63, -1.84, 33.12], [-8.87, -4.07, 32.75], [-8.63, -1.84, 30.97], [-8.87, -4.07, 29.52], [-8.63, -1.83, 27.7], [-8.87, -4.06, 27.37], [-8.63, -1.83, 25.49], [-8.87, -4.06, 25.16], [-8.64, -1.85, 23.34], [-8.86, -4.07, 21.85], [-8.6, -1.74, 19.93], [-8.83, -4.07, 19.8], [-6.65, -4.39, 33.12], [-6.89, -6.61, 32.75], [-6.65, -4.39, 30.97], [-6.9, -6.62, 29.52], [-6.65, -4.38, 27.7], [-6.89, -6.61, 27.37], [-6.65, -4.38, 25.49], [-6.89, -6.61, 25.16], [-6.66, -4.4, 23.34], [-6.89, -6.62, 21.82], [-6.55, -4.42, 19.93], [-6.92, -6.67, 19.73], [-7.13, -8.84, 33.12], [-3.47, 4.21, 32.75], [-7.14, -8.85, 30.97], [-3.47, 4.21, 29.52], [-7.13, -8.84, 27.7], [-3.47, 4.22, 27.37], [-7.13, -8.84, 25.49], [-3.46, 4.22, 25.16], [-7.12, -8.83, 23.34], [-3.46, 4.22, 21.94], [-7.14, -8.94, 19.99], [-3.54, 4.12, 19.83], [-9.11, -6.3, 33.12], [-1.49, 1.67, 32.75], [-9.11, -6.3, 30.97], [-1.49, 1.66, 29.52], [-9.11, -6.29, 27.7], [-1.49, 1.67, 27.37], [-9.11, -6.29, 25.49], [-1.49, 1.67, 25.16], [-9.09, -6.29, 23.34], [-1.47, 1.68, 21.93], [-9.21, -6.31, 19.98], [-1.53, 1.61, 19.88], [-1.73, -0.57, 33.12], [-5.93, 2.3, 32.75], [-1.73, -0.57, 30.97], [-5.93, 2.3, 29.52], [-1.73, -0.56, 27.7], [-5.93, 2.31, 27.37], [-1.73, -0.56, 25.49], [-5.92, 2.31, 25.16], [-1.72, -0.56, 23.36], [-5.93, 2.31, 21.9], [-1.75, -0.61, 20.15], [-5.96, 2.34, 19.66], [-3.71, 1.98, 33.12], [-3.95, -0.24, 32.75], [-3.71, 1.98, 30.97], [-3.95, -0.25, 29.52], [-3.71, 1.99, 27.7], [-3.95, -0.24, 27.37], [-3.71, 1.99, 25.49], [-3.95, -0.24, 25.16], [-3.71, 2.0, 23.37], [-3.96, -0.24, 21.97], [-3.73, 1.95, 20.15], [-3.91, -0.24, 19.77]], "relaxed_positions_A": [[-1.91, -0.23, 7.2], [-5.9, -4.69, 7.52], [-4.63, -2.26, 7.81], [-6.03, 2.16, 9.1], [-0.78, -0.6, 9.43], [-4.67, -4.95, 9.77], [-4.64, -2.28, 11.12], [-2.02, -1.57, 11.5], [-5.94, 0.8, 11.84], [-4.63, -4.87, 13.16], [-3.28, -2.54, 13.57], [-4.65, 3.18, 13.88], [-5.9, 0.82, 15.37], [-4.65, -3.47, 15.51], [-3.29, -1.21, 16.04], [-4.64, 3.16, 17.56], [-6.04, -4.54, 17.3], [-3.56, -4.02, 17.86], [-8.47, -5.33, 7.2], [-4.59, 0.41, 7.52], [-3.32, 2.84, 7.81], [-8.64, -8.03, 9.1], [-7.34, -5.69, 9.43], [-3.37, 0.15, 9.77], [-3.34, 2.82, 11.12], [-8.59, -6.66, 11.5], [-0.68, 0.8, 11.84], [-3.35, 0.14, 13.2], [-2.01, 2.53, 13.55], [-7.23, -6.92, 13.85], [-0.67, 0.76, 15.12], [-3.33, 1.53, 15.66], [-9.82, -6.32, 15.87], [-7.13, -6.84, 17.56], [-4.49, 0.41, 17.77], [-1.85, 1.34, 17.8], [-7.17, -0.23, 7.2], [-11.15, -4.69, 7.52], [-5.93, -7.35, 7.81], [-7.34, -2.94, 9.1], [-6.04, -0.6, 9.43], [-9.93, -4.95, 9.77], [-5.95, -7.37, 11.12], [-7.28, -1.57, 11.5], [-7.25, -4.29, 11.84], [-9.92, -4.94, 13.13], [-8.56, -2.51, 13.49], [-5.92, -1.79, 13.88], [-7.27, -4.23, 15.09], [-9.91, -3.49, 15.44], [-8.52, -1.22, 15.85], [-6.1, -1.95, 17.56], [-11.2, -4.53, 17.34], [-8.75, -3.95, 17.72], [-6.16, 0.07, 33.15], [-6.4, -2.16, 32.78], [-6.16, 0.07, 30.99], [-6.4, -2.16, 29.55], [-6.16, 0.07, 27.73], [-6.4, -2.16, 27.4], [-6.16, 0.07, 25.52], [-6.4, -2.16, 25.19], [-6.18, 0.07, 23.37], [-6.41, -2.17, 21.91], [-6.04, 0.07, 20.14], [-6.36, -2.11, 19.78], [-4.18, -2.48, 33.15], [-4.42, -4.71, 32.78], [-4.18, -2.48, 30.99], [-4.43, -4.71, 29.55], [-4.18, -2.48, 27.73], [-4.42, -4.71, 27.4], [-4.18, -2.48, 25.52], [-4.42, -4.71, 25.19], [-4.19, -2.49, 23.37], [-4.43, -4.7, 21.92], [-4.16, -2.34, 20.12], [-4.33, -4.65, 19.83], [-8.62, -1.85, 33.15], [-8.86, -4.07, 32.78], [-8.62, -1.85, 30.99], [-8.86, -4.07, 29.55], [-8.62, -1.84, 27.73], [-8.86, -4.07, 27.4], [-8.62, -1.84, 25.52], [-8.86, -4.07, 25.19], [-8.62, -1.85, 23.35], [-8.85, -4.07, 21.88], [-8.61, -1.75, 19.97], [-8.83, -4.06, 19.82], [-6.64, -4.39, 33.15], [-6.88, -6.62, 32.78], [-6.64, -4.39, 30.99], [-6.89, -6.62, 29.55], [-6.64, -4.39, 27.73], [-6.88, -6.62, 27.4], [-6.64, -4.39, 25.52], [-6.88, -6.62, 25.19], [-6.65, -4.39, 23.35], [-6.88, -6.62, 21.86], [-6.56, -4.41, 19.96], [-6.91, -6.65, 19.74], [-7.12, -8.85, 33.15], [-3.46, 4.21, 32.78], [-7.13, -8.85, 30.99], [-3.46, 4.2, 29.55], [-7.12, -8.85, 27.73], [-3.46, 4.21, 27.4], [-7.12, -8.85, 25.52], [-3.45, 4.21, 25.19], [-7.11, -8.83, 23.36], [-3.46, 4.21, 21.96], [-7.15, -8.95, 20.0], [-3.52, 4.13, 19.82], [-9.1, -6.3, 33.15], [-1.48, 1.66, 32.78], [-9.1, -6.3, 30.99], [-1.48, 1.66, 29.55], [-9.1, -6.3, 27.73], [-1.48, 1.66, 27.4], [-9.1, -6.3, 25.52], [-1.48, 1.66, 25.19], [-9.08, -6.29, 23.36], [-1.47, 1.67, 21.95], [-9.19, -6.29, 20.0], [-1.52, 1.64, 19.89], [-1.72, -0.57, 33.15], [-5.92, 2.3, 32.78], [-1.72, -0.57, 30.99], [-5.92, 2.29, 29.55], [-1.72, -0.57, 27.73], [-5.92, 2.3, 27.4], [-1.72, -0.57, 25.52], [-5.92, 2.3, 25.19], [-1.71, -0.56, 23.38], [-5.93, 2.3, 21.94], [-1.76, -0.61, 20.13], [-5.94, 2.31, 19.73], [-3.7, 1.98, 33.15], [-3.94, -0.25, 32.78], [-3.7, 1.98, 30.99], [-3.94, -0.25, 29.55], [-3.7, 1.98, 27.73], [-3.94, -0.25, 27.4], [-3.7, 1.98, 25.52], [-3.94, -0.25, 25.19], [-3.69, 1.99, 23.38], [-3.94, -0.24, 22.01], [-3.72, 1.96, 20.16], [-3.91, -0.21, 19.83]], "largest_force_eV_per_A": 0.068}, "run_times": ["structure search with the learned potential PET-MAD and D3 (150 atoms): 228 s on 16 vCPUs (AMD EPYC).", "r²SCAN+rVV10 relaxation of a slab in our DFT code, 3 runs (54 to 150 atoms): 83 to 928 s each on 16 vCPUs (AMD EPYC, Intel Xeon).", "r²SCAN+rVV10 single point of a slab in our DFT code (150 atoms): 417 s on 60 vCPUs (Intel Xeon).", "r²SCAN+rVV10 single point of a slab in our DFT code, 2 runs (54 to 96 atoms): 112 to 141 s each on 16 vCPUs (AMD EPYC, Intel Xeon)."]}